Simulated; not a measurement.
{"material": "amorphous SiO₂/largely crystalline HfO₂ with an oxide layer of 50% In and 50% Li", "family": "dipole layers between amorphous silica and largely crystalline hafnia", "design": {"dopant": "Li", "codopant": "In", "share": 50}, "added_cations_1e14_per_cm2": {"In": 3.63, "Li": 3.63}, "method": "Learned potentials made this structure. NEP89 quenched the two films, and PET-MAD relaxed them, and then, with every mass set to 25 u, melted the middle of the stack at 5000 K, held it at 3200 K for 4.5 ps, cooled it to 1400 K in 9 ps and then to 100 K, and relaxed it. r²SCAN at 500 eV (PAW, Γ point, dipole correction) then relaxed it for up to 12 steps, towards 0.12 eV/Å. Atoms tagged 0 stayed where the potentials put them, and those tagged 2 moved as one body. The undoped stacks' and crystalline oxides' values were calculated beforehand in the DFT code, with the same PAW files. A threshold shift is the vacuum step of a blank, which is the same stack with a layer of HfO₂, less this stack's.", "check_against_measurements": "This method missed its check: for six elements, differences between mean shifts were 0.32 V off, where 0.25 was allowed and predicting no change gives 0.44. That supports a large change's direction, and not its size. The other quantities are unchecked. No measured shift was compared for In. No measured shift was compared for Li.", "limits": "There is no silicon channel, gate metal or fixed charge, and the layer was put at the interface by hand. The potentials have no explicit long-range electrostatics. PET-MAD's energies favour large dipoles more than r²SCAN's do, so it probably exaggerates differences between layers. The slab's free faces can set its gap. The melt's height is fixed by an assumed volume for each oxide, which the added thickness mostly repeats.", "note": "This is one small glass. Its step scatters from glass to glass by 0.6 to 1.2 V, depending on the layer, so only the mean of many is a prediction. A state's shares are as the DFT code divides it among the atoms, and another division would give other shares.", "zero_of_the_shifts": "The blank only adds HfO₂ to HfO₂, which should shift nothing, yet its vacuum step lies 0.26 ± 0.05 V from that of the stack with no layer, for an unknown cause. So the zero of these shifts is unsure by about that much, and those from the blank were mostly more negative than the measured ones.", "threshold_shift_of_all_cells_V": {"mean": -0.662, "standard_error": 0.074, "cells": 127, "mean_from_the_stack_with_no_layer": -0.394}, "r2SCAN": {"vacuum_step_hafnia_less_silica_eV": -0.386, "slab_gap_eV": 3.101, "highest_filled_state_shares": {"O": 0.95, "Si": 0.0, "Hf": 0.05, "In": 0.0, "Li": 0.0}, "lowest_empty_state_shares": {"O": 0.55, "Si": 0.06, "Hf": 0.03, "In": 0.34, "Li": 0.02}, "threshold_shift_V": -0.53, "largest_force_left_eV_per_angstrom": 0.067, "dopants": {"In": {"effective_coordination_number": 4.79, "oxygen_bond_angstrom": 2.107, "share_of_its_oxygens_on_Si": 0.5, "share_of_its_oxygens_on_Hf": 0.56}, "Li": {"effective_coordination_number": 3.21, "oxygen_bond_angstrom": 1.994, "share_of_its_oxygens_on_Si": 0.88, "share_of_its_oxygens_on_Hf": 0.25}}, "Si_O_Si_bridges": 39, "oxygens_on_one_Si": 18, "O_O_bonds": 0}, "structure_from_the_learned_potentials": {"cell_angstrom": [10.5, 10.5, 29.0], "elements": "O O O O O O O O O O Si O O Si O Si O Si Si Si O O Si O Si Si O O O O O O O O O Si Si Si Si O O O O Si Si Si Si O O O O O O Si O Si Si Si O Si Si O O O Si O O O O O O O O O Hf O O Hf O O O O Hf Hf O Hf Hf O O O O O O O Hf Hf Hf O O O Hf O O O O Hf O O O O O Hf Hf O O O O Hf O O O Hf Hf O O Hf Hf O O O Hf O Hf O O Hf Hf O Hf O Hf O O O O O O O O In In Li O Li O O Li Li In In", "tags": "1111110101100110011011001100011111101000000011001010110101000101010000002122121222221111211211111221122111122212122222112121221122222111112122111111111111111111", "positions_angstrom": [[9.563, 5.262, 11.562], [4.7, 7.448, 16.889], [1.114, 0.098, 10.909], [3.116, 3.273, 11.301], [1.486, 5.396, 11.102], [10.12, 3.237, 14.067], [4.453, 9.65, 7.176], [0.683, 10.163, 13.565], [8.537, 1.467, 6.727], [9.087, 9.823, 11.005], [3.95, 7.66, 12.467], [7.376, 3.233, 5.414], [0.946, 4.693, 7.416], [2.282, 5.818, 14.35], [9.965, 7.971, 15.753], [6.876, 3.673, 9.338], [5.668, 2.308, 6.939], [6.8, 1.927, 14.758], [2.377, 4.275, 10.316], [7.638, 4.477, 6.455], [7.409, 4.746, 10.38], [6.992, 2.126, 9.79], [7.037, 1.801, 6.199], [3.736, 7.984, 9.235], [1.859, 10.19, 12.414], [10.279, 10.226, 9.983], [4.227, 7.091, 6.828], [0.634, 2.072, 7.007], [2.06, 8.692, 7.309], [7.581, 3.354, 14.722], [3.463, 6.495, 13.497], [3.266, 5.287, 9.364], [5.972, 9.207, 15.254], [2.713, 8.768, 12.269], [5.3, 8.336, 12.97], [10.15, 5.696, 7.44], [8.911, 8.33, 11.651], [1.544, 3.213, 7.745], [5.978, 0.838, 9.586], [6.539, 0.26, 5.822], [0.088, 8.867, 9.142], [5.784, 6.479, 8.805], [7.687, 3.846, 7.953], [4.573, 2.698, 8.065], [4.713, 8.946, 16.239], [4.332, 6.52, 9.65], [0.469, 8.68, 7.56], [9.09, 5.178, 6.314], [4.432, 6.702, 11.23], [5.279, 3.87, 8.98], [5.519, 1.567, 13.778], [10.352, 9.984, 6.784], [2.329, 4.207, 14.578], [8.919, 4.321, 14.653], [9.738, 0.863, 8.914], [0.359, 6.104, 12.043], [5.798, 6.813, 7.197], [8.656, 5.776, 10.325], [4.536, 1.378, 9.021], [9.944, 0.983, 7.314], [3.575, 8.362, 7.646], [5.706, 0.288, 11.08], [6.461, 5.6, 6.368], [1.083, 10.077, 17.456], [6.073, 9.755, 7.039], [2.312, 6.586, 15.778], [9.519, 5.755, 8.933], [6.605, 8.215, 6.887], [3.15, 3.108, 7.404], [6.627, 10.364, 8.455], [1.504, 2.949, 9.333], [10.481, 7.232, 7.042], [4.624, 1.21, 21.768], [4.659, 5.032, 17.807], [1.122, 7.932, 23.158], [1.119, 9.185, 21.575], [10.018, 5.103, 19.915], [6.37, 5.347, 22.058], [1.446, 1.865, 18.784], [1.124, 6.46, 21.77], [6.37, 3.972, 23.528], [8.118, 9.187, 21.575], [9.871, 5.349, 22.058], [4.623, 2.68, 23.16], [0.991, 7.137, 17.756], [0.943, 3.763, 19.467], [10.084, 0.891, 18.219], [9.746, 10.388, 19.936], [8.121, 6.463, 21.768], [10.216, 1.693, 16.256], [2.841, 4.762, 19.75], [1.124, 3.934, 21.578], [4.783, 10.003, 17.612], [6.265, 10.406, 19.904], [2.846, 6.099, 17.869], [1.263, 8.44, 16.293], [2.813, 0.782, 17.839], [2.873, 1.532, 23.586], [2.871, 3.973, 23.536], [8.379, 5.708, 14.029], [6.263, 6.384, 17.991], [9.866, 1.534, 23.585], [2.873, 6.784, 23.586], [6.23, 5.235, 19.899], [9.677, 2.71, 18.938], [4.768, 3.81, 19.436], [6.372, 1.693, 16.28], [6.371, 9.224, 23.533], [8.122, 1.215, 21.759], [4.621, 6.462, 21.766], [3.131, 10.388, 19.75], [9.869, 0.098, 22.059], [6.225, 1.116, 18.151], [6.37, 6.781, 23.585], [9.871, 6.783, 23.584], [4.627, 9.186, 21.573], [4.618, 3.935, 21.577], [2.871, 0.098, 22.058], [3.383, 7.419, 19.205], [7.864, 0.797, 14.115], [1.12, 1.21, 21.775], [4.519, 8.963, 19.55], [4.623, 7.931, 23.158], [3.203, 9.392, 15.75], [2.872, 9.224, 23.527], [8.121, 2.682, 23.154], [1.034, 3.293, 15.94], [4.301, 2.084, 18.431], [8.121, 3.939, 21.572], [6.376, 1.53, 23.583], [8.12, 7.932, 23.159], [9.87, 3.975, 23.529], [6.374, 0.095, 22.057], [7.931, 5.242, 17.854], [10.401, 7.674, 11.852], [9.416, 6.582, 17.196], [8.082, 9.225, 19.48], [6.339, 7.968, 19.191], [1.121, 2.683, 23.162], [7.483, 7.159, 16.514], [2.872, 5.345, 22.063], [9.866, 9.225, 23.53], [8.102, 0.18, 17.974], [2.456, 1.847, 16.1], [9.021, 7.742, 18.719], [0.87, 6.067, 13.564], [6.567, 2.724, 19.241], [9.816, 4.722, 16.004], [2.84, 0.937, 12.719], [8.172, 4.035, 19.464], [9.876, 1.077, 14.297], [3.457, 0.902, 14.678], [1.519, 4.4, 17.573], [2.51, 2.996, 13.034], [8.146, 7.287, 10.655], [8.024, 8.673, 12.976], [2.406, 1.622, 10.524], [4.539, 1.761, 12.075], [6.283, 10.134, 13.033], [7.389, 7.502, 14.548]]}, "structure_after_r2SCAN": {"cell_angstrom": [10.5, 10.5, 29.0], "elements": "O O O O O O O O O O Si O O Si O Si O Si Si Si O O Si O Si Si O O O O O O O O O Si Si Si Si O O O O Si Si Si Si O O O O O O Si O Si Si Si O Si Si O O O Si O O O O O O O O O Hf O O Hf O O O O Hf Hf O Hf Hf O O O O O O O Hf Hf Hf O O O Hf O O O O Hf O O O O O Hf Hf O O O O Hf O O O Hf Hf O O Hf Hf O O O Hf O Hf O O Hf Hf O Hf O Hf O O O O O O O O In In Li O Li O O Li Li In In", "tags": "1111110101100110011011001100011111101000000011001010110101000101010000002122121222221111211211111221122111122212122222112121221122222111112122111111111111111111", "positions_angstrom": [[9.573, 5.192, 11.525], [4.85, 7.148, 16.704], [1.112, 0.104, 10.845], [3.168, 3.239, 11.239], [1.502, 5.359, 11.071], [10.18, 3.067, 13.937], [4.453, 9.65, 7.176], [0.686, 10.035, 13.452], [8.537, 1.467, 6.727], [9.107, 9.787, 11.013], [3.854, 7.591, 12.369], [7.376, 3.233, 5.414], [0.946, 4.693, 7.416], [2.331, 5.606, 14.246], [9.966, 7.677, 15.68], [6.876, 3.673, 9.338], [5.668, 2.308, 6.939], [6.832, 1.814, 14.655], [2.396, 4.248, 10.288], [7.638, 4.477, 6.455], [7.399, 4.749, 10.372], [6.994, 2.125, 9.774], [7.037, 1.801, 6.199], [3.736, 7.984, 9.235], [1.853, 10.084, 12.308], [10.268, 10.221, 9.971], [4.227, 7.091, 6.828], [0.634, 2.072, 7.007], [2.06, 8.692, 7.309], [7.639, 3.222, 14.604], [3.434, 6.409, 13.41], [3.24, 5.275, 9.298], [6.101, 8.977, 15.137], [2.554, 8.607, 12.104], [5.066, 8.457, 12.827], [10.15, 5.696, 7.44], [8.946, 8.278, 11.625], [1.544, 3.213, 7.745], [5.978, 0.838, 9.586], [6.539, 0.26, 5.822], [0.088, 8.867, 9.142], [5.784, 6.479, 8.805], [7.687, 3.846, 7.953], [4.573, 2.698, 8.065], [4.813, 8.643, 16.065], [4.316, 6.494, 9.615], [0.469, 8.68, 7.56], [9.09, 5.178, 6.314], [4.42, 6.603, 11.19], [5.279, 3.87, 8.98], [5.511, 1.456, 13.744], [10.352, 9.984, 6.784], [2.381, 3.994, 14.415], [9.01, 4.145, 14.583], [9.738, 0.863, 8.914], [0.366, 6.02, 12.027], [5.798, 6.813, 7.197], [8.659, 5.753, 10.318], [4.536, 1.378, 9.021], [9.944, 0.983, 7.314], [3.575, 8.362, 7.646], [5.761, 0.258, 11.063], [6.461, 5.6, 6.368], [1.11, 9.766, 17.266], [6.073, 9.755, 7.039], [2.392, 6.27, 15.719], [9.519, 5.755, 8.933], [6.605, 8.215, 6.887], [3.15, 3.108, 7.404], [6.627, 10.364, 8.455], [1.504, 2.949, 9.333], [10.481, 7.232, 7.042], [4.645, 0.856, 21.583], [4.673, 4.692, 17.637], [1.143, 7.577, 22.973], [1.14, 8.831, 21.39], [10.047, 4.763, 19.668], [6.392, 4.993, 21.872], [1.477, 1.523, 18.599], [1.145, 6.106, 21.585], [6.391, 3.618, 23.343], [8.139, 8.833, 21.39], [9.893, 4.994, 21.872], [4.645, 2.326, 22.974], [1.046, 6.855, 17.653], [0.969, 3.386, 19.311], [10.1, 0.554, 18.037], [9.773, 10.06, 19.748], [8.142, 6.109, 21.582], [10.257, 1.451, 16.102], [2.867, 4.429, 19.598], [1.146, 3.58, 21.393], [4.852, 9.698, 17.44], [6.304, 10.072, 19.727], [2.874, 5.732, 17.77], [1.315, 8.116, 16.172], [2.856, 0.452, 17.664], [2.895, 1.178, 23.4], [2.892, 3.619, 23.351], [8.531, 5.565, 14.011], [6.279, 6.068, 17.855], [9.888, 1.18, 23.4], [2.895, 6.43, 23.4], [6.249, 4.882, 19.715], [9.7, 2.342, 18.807], [4.791, 3.46, 19.256], [6.482, 1.533, 16.186], [6.392, 8.87, 23.348], [8.143, 0.861, 21.574], [4.643, 6.108, 21.581], [3.159, 10.044, 19.546], [9.89, -0.257, 21.873], [6.277, 0.784, 17.98], [6.392, 6.427, 23.399], [9.893, 6.429, 23.398], [4.649, 8.832, 21.388], [4.64, 3.581, 21.392], [2.892, -0.256, 21.872], [3.482, 7.08, 19.03], [7.871, 0.682, 13.98], [1.142, 0.856, 21.59], [4.582, 8.648, 19.374], [4.644, 7.577, 22.972], [3.266, 9.049, 15.626], [2.893, 8.87, 23.341], [8.143, 2.327, 22.969], [1.108, 3.022, 15.788], [4.334, 1.749, 18.25], [8.143, 3.585, 21.387], [6.397, 1.176, 23.397], [8.142, 7.578, 22.974], [9.891, 3.621, 23.344], [6.395, -0.259, 21.872], [7.942, 4.889, 17.686], [10.409, 7.591, 11.852], [9.486, 6.219, 17.272], [8.12, 8.879, 19.318], [6.387, 7.616, 19.088], [1.143, 2.329, 22.977], [7.635, 6.992, 16.608], [2.894, 4.991, 21.877], [9.888, 8.871, 23.345], [8.141, -0.191, 17.773], [2.517, 1.569, 15.931], [9.128, 7.34, 18.805], [0.887, 5.928, 13.543], [6.582, 2.364, 19.112], [9.912, 4.452, 15.947], [2.881, 0.798, 12.601], [8.188, 3.666, 19.287], [9.879, 0.949, 14.126], [3.572, 0.736, 14.523], [1.555, 4.069, 17.444], [2.663, 2.816, 12.95], [8.167, 7.272, 10.615], [8.065, 8.553, 12.961], [2.452, 1.583, 10.519], [4.626, 1.572, 12.03], [6.323, 9.975, 13.025], [7.96, 7.461, 14.699]]}, "run_times": ["melt and quench of 2 cells with the learned potential PET-MAD, 64 runs (160 atoms): 4,083 to 8,524 s each on 4 vCPUs (AMD EPYC).", "r²SCAN relaxation, 127 runs (160 atoms): 105 to 904 s each on 16 vCPUs (AMD EPYC, Intel Xeon).", "HSE06 single point, 4 runs (160 atoms): 442 to 1,433 s each on 16 vCPUs (AMD EPYC, Intel Xeon)."]}